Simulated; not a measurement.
{"formula": "ScNi4Au", "space_group": "F-43m", "property": "phonon spectrum", "method": {"name": "harmonic phonons by finite displacements in r²SCAN", "program": "The DFT code for the forces and phonopy 4.13 for the interpolation, with our own scripts for the force constants and sums", "known_error": "In our tests on crystals that r²SCAN makes magnetic metals, the highest optical frequency at Γ, without any longitudinal shift, was typically 4% from the measured one and at worst 19% (12 crystals), but it gave a stable ferromagnet (hcp Co) a large imaginary mode in two programs."}, "notes": ["The force constants are from frozen waves at 6 distinct wavevectors, on a superlattice that is at least 13 Å across.", "The electrons are smeared by 0.15 eV, which weakens any anomaly that comes from the Fermi surface.", "The sums over the modes are given whether or not the crystal survives to each temperature, and leave out anharmonicity, thermal expansion, the electrons' part and the spins' part.", "The k-points can move a metal's low modes far: in our tests a denser mesh raised one by half in one metal, and made a large imaginary one real in another.", "The spectrum is that of this magnetic state, and weak moments that the real metal lacks could hide an instability.", "An instability that the Fermi surface causes between the calculated wavevectors could be missed, as could a weak one to a uniform strain.", "The Debye temperature is that of a Debye spectrum with the same mean frequency, and can lie far from the usual one, which rests on the sound waves.", "The dispersion's lines are in the reciprocal axes of the conventional cell, and run from Γ up to the wave that doubles the primitive cell. A point with * is interpolated, which is least sure for the lowest branches, and can make a real mode imaginary.", "The values leave out spin–orbit coupling."], "caution": "The crystal's structure or ground state is in some doubt; see the notes after the results.", "structure": {"cell": {"a": 6.765}, "sites": [["Sc", "4a", 0, 0, 0], ["Ni", "16e", 0.6245, 0.6245, 0.6245], ["Au", "4c", 0.25, 0.25, 0.25]], "relaxed_in": "r²SCAN", "starting_structure": "a calculated one from the Materials Project"}, "values": {"has_imaginary_modes": false, "highest_frequency_cm-1": 353, "optical_frequencies_at_gamma_cm-1": [115, 115, 115, 119, 119, 119, 204, 204, 214, 214, 214, 266, 266, 266, 353], "frequencies_at_zone_boundary_cm-1": {"L": [79, 79, 86, 99, 99, 114, 164, 164, 186, 186, 192, 212, 221, 221, 256, 256, 267, 328], "X": [82, 82, 87, 109, 109, 158, 158, 166, 176, 176, 211, 222, 226, 226, 236, 236, 295, 306]}, "dispersion_cm-1": {"(ζ, 0, 0)": {"ζ = 0": [0, 0, 0, 115, 115, 115, 119, 119, 119, 204, 204, 214, 214, 214, 266, 266, 266, 353], "ζ = 1/4*": [36, 36, 60, 115, 115, 119, 125, 125, 127, 197, 201, 214, 214, 219, 263, 263, 267, 349], "ζ = 1/2": [63, 63, 86, 113, 113, 140, 140, 142, 148, 187, 194, 214, 214, 226, 256, 256, 270, 339], "ζ = 3/4*": [78, 78, 88, 110, 110, 153, 153, 157, 176, 184, 192, 219, 219, 227, 245, 245, 280, 323], "ζ = 1": [82, 82, 87, 109, 109, 158, 158, 166, 176, 176, 211, 222, 226, 226, 236, 236, 295, 306]}, "(ζ, ζ, 0)": {"ζ = 0": [0, 0, 0, 115, 115, 115, 119, 119, 119, 204, 204, 214, 214, 214, 266, 266, 266, 353], "ζ = 1/4*": [46, 49, 77, 112, 118, 121, 125, 128, 143, 194, 197, 213, 215, 221, 262, 262, 266, 346], "ζ = 1/2": [75, 76, 87, 107, 138, 139, 141, 144, 183, 184, 188, 213, 217, 227, 251, 252, 272, 328], "ζ = 3/4*": [81, 82, 86, 106, 141, 150, 154, 165, 171, 175, 204, 217, 227, 228, 240, 240, 289, 309], "ζ = 1": [82, 82, 87, 109, 109, 158, 158, 166, 176, 176, 211, 222, 226, 226, 236, 236, 295, 306]}, "(ζ, ζ, ζ)": {"ζ = 0": [0, 0, 0, 115, 115, 115, 119, 119, 119, 204, 204, 214, 214, 214, 266, 266, 266, 353], "ζ = 1/8*": [30, 30, 54, 113, 113, 120, 120, 126, 126, 200, 200, 213, 216, 216, 264, 264, 266, 350], "ζ = 1/4*": [54, 54, 83, 109, 109, 119, 143, 143, 144, 193, 193, 211, 220, 220, 261, 261, 265, 343], "ζ = 3/8*": [72, 72, 87, 103, 103, 116, 158, 158, 178, 188, 188, 212, 221, 221, 257, 257, 266, 334], "ζ = 1/2": [79, 79, 86, 99, 99, 114, 164, 164, 186, 186, 192, 212, 221, 221, 256, 256, 267, 328]}}, "density_of_states": {"bin_width_cm-1": 20, "percent_of_modes": [0, 0, 1, 7, 8, 8, 8, 9, 8, 9, 10, 10, 9, 5, 2, 2, 3, 1]}, "mean_frequency_cm-1": 179, "mean_frequency_by_element_cm-1": {"Sc": 205, "Ni": 195, "Au": 88}, "debye_temperature_of_the_mean_frequency_K": 343, "widest_gap_cm-1": 11, "branch_groups": [{"branches": 3, "range_cm-1": [0, 88], "kinetic_energy_percent": {"Au": 86, "Ni": 10}}, {"branches": 14, "range_cm-1": [99, 295], "kinetic_energy_percent": {"Ni": 76, "Sc": 21}}, {"branches": 1, "range_cm-1": [303, 353], "kinetic_energy_percent": {"Ni": 100}}], "zero_point_energy_meV_per_atom": 33.2, "vibrational_free_energy_meV_per_atom": {"50 K": 33, "100 K": 30, "200 K": 12, "298 K": -16, "600 K": -144, "1000 K": -374}, "vibrational_entropy_J_per_K_mol_atoms": {"50 K": 2.7, "100 K": 9.9, "200 K": 22.8, "298 K": 31.8, "600 K": 48.6, "1000 K": 61.2}, "isochoric_heat_capacity_J_per_K_mol_atoms": {"50 K": 6.2, "100 K": 14.9, "200 K": 21.5, "298 K": 23.3, "600 K": 24.5, "1000 K": 24.8}, "isochoric_specific_heat_at_298_K_J_per_g_K": 0.293, "mean_on_site_force_constant_N_per_m": {"Sc": 115, "Ni": 146, "Au": 99}, "rms_displacement_along_one_axis_at_298_K_Å": {"Sc": 0.074, "Ni": 0.073, "Au": 0.077}, "rms_displacement_along_one_axis_at_0_K_Å": {"Sc": 0.044, "Ni": 0.041, "Au": 0.032}}, "ground_state": {"method": "r²SCAN", "program": "dft", "energy_above_hull_meV_per_atom": 0, "magnetic_order": "ferromagnetic", "kind_of_order_is_decided_in_this_method": false}, "notes_on_the_results": {"notes": ["The zone's boundary is listed only where a wave doubles the cell. The softest mode there has 92% of its kinetic energy on Au, and moves the atoms mostly across the wavevector. Au moves furthest.", "The forces are those of its calculated ferromagnetic order at 0 K.", "The remaining notes are on the crystal's structure and ground state.", "The magnetic order is undecided, since the lowest states are too close to rank with confidence. DFT often gives a metal weak moments that the real one lacks, so this one's may not be real."]}, "run_times": {"this_property": ["r²SCAN single point (6 atoms, 12×12×12 k-mesh, spin-polarised): 41 s on 4 vCPUs (AMD EPYC).", "r²SCAN single point, 24 runs (spin-polarised): from 59 s (6 atoms, 12×12×12 k-mesh) to 11 min (24 atoms, 432 k-points) on 16 vCPUs, summing to 98 min.", "phonopy, phonon spectrum and thermal properties from given force constants (6 atoms): 2 s on 4 vCPUs (Intel Xeon).", "phonopy, phonon density of states from given force constants (6 atoms): 1 s on 4 vCPUs (Intel Xeon).", "phonopy, phonon dispersion from given force constants (6 atoms): 1 s on 4 vCPUs (Intel Xeon).", "Together these used 26 vCPU-hours."]}}